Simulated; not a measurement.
{"series": "A free film of a compound in the phase polar orthorhombic (Pca2₁) with (101) faces, 8 layers of cations thick, at its crystal's own lattice, with 1 × (NH2⁻ added on the polarisation's positive face and H⁺ added on its negative one) in the cell", "what_changes": "the compound", "about": "These values are gathered from the members' own records, and the series may have further members that aren't given here. A pair of members is compared in the methods that have both. The methods disagree on it if two put it in opposite orders, each by more than any stated margin, and it's otherwise too close to tell if one is within that margin. Signs are counted likewise. A percentage is null where the mean size is within the margin. Agreement between methods doesn't show that they're right.", "quantities": [{"quantity": "the mean surface energy of its two faces, against free NH3 at 0 K, in J/m²", "methods_and_checks": ["Single points, in VASP unless another code is named, on r²SCAN+rVV10 structures that the learned potential PET-MAD searched, at 0 K with static nuclei. One-shot HSE06 is HSE06's energy and levels on r²SCAN+rVV10's orbitals, without self-consistency. It hasn't been checked against measurements. A search with twice the effort, from another seed, found a lower form, by over 0.02 J/m², in 3 of 34 films with an ending or moved ions that keep their phase. The largest gain was 0.09 J/m², or 8% of their mean surface energy. The records give the forms so found, but a film with no such start may have missed as much."], "members": [{"member": "HfO2", "note": "The bare film that its change counts from is only metastable, 0.27 J/m² over one that has left the phase, in r²SCAN+rVV10.", "r²SCAN+rVV10": 1.703, "r²SCAN": 1.492, "PBEsol": 1.387, "LDA": 1.547, "one-shot HSE06": 1.396, "HSE06": 1.391}, {"member": "ZrO2", "note": "The bare film that its change counts from is only metastable, 0.24 J/m² over one that has left the phase, in r²SCAN+rVV10.", "r²SCAN+rVV10": 1.552, "r²SCAN": 1.36, "PBEsol": 1.285, "LDA": 1.446, "one-shot HSE06": 1.303, "HSE06": 1.302}, {"member": "Hf0.5Zr0.5O2", "note": "The bare film that its change counts from is only metastable, 0.21 J/m² over one that has left the phase, in r²SCAN+rVV10.", "r²SCAN+rVV10": 1.611, "r²SCAN": 1.409, "PBEsol": 1.324, "LDA": 1.485, "one-shot HSE06": 1.333, "HSE06": 1.329}], "agreement": {"margin": 0.02, "all methods": {"on_each_member's_sign": {"agree": 3, "disagree": 0}, "on_each_pair's_order": {"agree": 3, "disagree": 0}}, "r²SCAN against r²SCAN+rVV10": {"on_each_member's_sign": {"agree": 3, "disagree": 0}, "on_each_pair's_order": {"agree": 3, "disagree": 0}, "mean_difference": -0.202, "mean_absolute_difference_as_percent_of_the_mean_size": 12.4, "mean_absolute_difference_in_changes_between_members_as_percent_of_their_mean_size": 12.6}, "PBEsol against r²SCAN+rVV10": {"on_each_member's_sign": {"agree": 3, "disagree": 0}, "on_each_pair's_order": {"agree": 3, "disagree": 0}, "mean_difference": -0.29, "mean_absolute_difference_as_percent_of_the_mean_size": 17.9, "mean_absolute_difference_in_changes_between_members_as_percent_of_their_mean_size": 32.5}, "LDA against r²SCAN+rVV10": {"on_each_member's_sign": {"agree": 3, "disagree": 0}, "on_each_pair's_order": {"agree": 3, "disagree": 0}, "mean_difference": -0.129, "mean_absolute_difference_as_percent_of_the_mean_size": 8.0, "mean_absolute_difference_in_changes_between_members_as_percent_of_their_mean_size": 33.1}, "one-shot HSE06 against r²SCAN+rVV10": {"on_each_member's_sign": {"agree": 3, "disagree": 0}, "on_each_pair's_order": {"agree": 3, "disagree": 0}, "mean_difference": -0.278, "mean_absolute_difference_as_percent_of_the_mean_size": 17.1, "mean_absolute_difference_in_changes_between_members_as_percent_of_their_mean_size": 38.4}, "HSE06 against r²SCAN+rVV10": {"on_each_member's_sign": {"agree": 3, "disagree": 0}, "on_each_pair's_order": {"agree": 3, "disagree": 0}, "mean_difference": -0.281, "mean_absolute_difference_as_percent_of_the_mean_size": 17.3, "mean_absolute_difference_in_changes_between_members_as_percent_of_their_mean_size": 41.1}}}, {"quantity": "the film's energy over the compound's usual crystal, against free NH3 at 0 K, in meV per cation", "methods_and_checks": ["Single points, in VASP unless another code is named, on r²SCAN+rVV10 structures that the learned potential PET-MAD searched, at 0 K with static nuclei. One-shot HSE06 is HSE06's energy and levels on r²SCAN+rVV10's orbitals, without self-consistency. It hasn't been checked against measurements. A search with twice the effort, from another seed, found a lower form, by over 0.02 J/m², in 3 of 34 films with an ending or moved ions that keep their phase. The largest gain was 0.09 J/m², or 8% of their mean surface energy. The records give the forms so found, but a film with no such start may have missed as much."], "members": [{"member": "HfO2", "note": "The bare film that its change counts from is only metastable, 0.27 J/m² over one that has left the phase, in r²SCAN+rVV10.", "r²SCAN+rVV10": 528.3, "r²SCAN": 485.2, "PBEsol": 453.8, "LDA": 487.9, "one-shot HSE06": 468.2, "HSE06": 467.5}, {"member": "ZrO2", "note": "The bare film that its change counts from is only metastable, 0.24 J/m² over one that has left the phase, in r²SCAN+rVV10.", "r²SCAN+rVV10": 483.7, "r²SCAN": 443.5, "PBEsol": 424.1, "LDA": 458.6, "one-shot HSE06": 439.4, "HSE06": 439.4}, {"member": "Hf0.5Zr0.5O2", "note": "The bare film that its change counts from is only metastable, 0.21 J/m² over one that has left the phase, in r²SCAN+rVV10.", "r²SCAN+rVV10": 501.2, "r²SCAN": 459.1, "PBEsol": 435.3, "LDA": 469.7, "one-shot HSE06": 449.0, "HSE06": 448.2}], "agreement": {"margin": 3.0, "all methods": {"on_each_member's_sign": {"agree": 3, "disagree": 0}, "on_each_pair's_order": {"agree": 3, "disagree": 0}}, "r²SCAN against r²SCAN+rVV10": {"on_each_member's_sign": {"agree": 3, "disagree": 0}, "on_each_pair's_order": {"agree": 3, "disagree": 0}, "mean_difference": -41.8, "mean_absolute_difference_as_percent_of_the_mean_size": 8.3, "mean_absolute_difference_in_changes_between_members_as_percent_of_their_mean_size": 6.5}, "PBEsol against r²SCAN+rVV10": {"on_each_member's_sign": {"agree": 3, "disagree": 0}, "on_each_pair's_order": {"agree": 3, "disagree": 0}, "mean_difference": -66.7, "mean_absolute_difference_as_percent_of_the_mean_size": 13.2, "mean_absolute_difference_in_changes_between_members_as_percent_of_their_mean_size": 33.4}, "LDA against r²SCAN+rVV10": {"on_each_member's_sign": {"agree": 3, "disagree": 0}, "on_each_pair's_order": {"agree": 3, "disagree": 0}, "mean_difference": -32.3, "mean_absolute_difference_as_percent_of_the_mean_size": 6.4, "mean_absolute_difference_in_changes_between_members_as_percent_of_their_mean_size": 34.3}, "one-shot HSE06 against r²SCAN+rVV10": {"on_each_member's_sign": {"agree": 3, "disagree": 0}, "on_each_pair's_order": {"agree": 3, "disagree": 0}, "mean_difference": -52.2, "mean_absolute_difference_as_percent_of_the_mean_size": 10.3, "mean_absolute_difference_in_changes_between_members_as_percent_of_their_mean_size": 35.4}, "HSE06 against r²SCAN+rVV10": {"on_each_member's_sign": {"agree": 3, "disagree": 0}, "on_each_pair's_order": {"agree": 3, "disagree": 0}, "mean_difference": -52.7, "mean_absolute_difference_as_percent_of_the_mean_size": 10.4, "mean_absolute_difference_in_changes_between_members_as_percent_of_their_mean_size": 37.0}}}, {"quantity": "the film's gap, in eV", "methods_and_checks": ["Single points, in VASP unless another code is named, on r²SCAN+rVV10 structures that the learned potential PET-MAD searched, at 0 K with static nuclei. One-shot HSE06 is HSE06's energy and levels on r²SCAN+rVV10's orbitals, without self-consistency. The crystals' ionisation energies in HSE06, one-shot or self-consistent, against 9 from photoemission on oxides and GaN: 7% off on average (our mark is 10%), and 3 are too large in size; the changes between them are 71% off (mark 50%), and 24 of 27 go the right way. This missed our marks. A search with twice the effort, from another seed, found a lower form, by over 0.02 J/m², in 3 of 34 films with an ending or moved ions that keep their phase. The largest gain was 0.09 J/m², or 8% of their mean surface energy. The records give the forms so found, but a film with no such start may have missed as much. With hydrogen on the faces, the levels depend on which of several nearly tied arrangements is lowest. In 33 of our first 94 watered films with several forms, those within 0.1 eV of each other differed by over 0.5 eV in the vacuum's step, and by up to 1.9 eV, or 30% of an ionisation energy. One-shot gaps are wider than self-consistent ones by 10% in TiO2, 32% in CeO2, and within 5% of them in our other compounds that had both."], "members": [{"member": "HfO2", "note": "The bare film that its change counts from is only metastable, 0.27 J/m² over one that has left the phase, in r²SCAN+rVV10.", "r²SCAN+rVV10": 4.26, "one-shot HSE06": 5.21, "HSE06": 5.03}, {"member": "ZrO2", "note": "The bare film that its change counts from is only metastable, 0.24 J/m² over one that has left the phase, in r²SCAN+rVV10.", "r²SCAN+rVV10": 3.93, "one-shot HSE06": 5.05, "HSE06": 4.91}, {"member": "Hf0.5Zr0.5O2", "note": "The bare film that its change counts from is only metastable, 0.21 J/m² over one that has left the phase, in r²SCAN+rVV10.", "r²SCAN+rVV10": 4.06, "one-shot HSE06": 5.15, "HSE06": 4.96}], "agreement": {"margin": 0.05, "all methods": {"on_each_member's_sign": {"agree": 3, "disagree": 0}, "on_each_pair's_order": {"agree": 2, "disagree": 0, "too_close_to_tell": 1}}, "one-shot HSE06 against r²SCAN+rVV10": {"on_each_member's_sign": {"agree": 3, "disagree": 0}, "on_each_pair's_order": {"agree": 3, "disagree": 0}, "mean_difference": 1.05, "mean_absolute_difference_as_percent_of_the_mean_size": 25.8, "mean_absolute_difference_in_changes_between_members_as_percent_of_their_mean_size": 51.5}, "HSE06 against r²SCAN+rVV10": {"on_each_member's_sign": {"agree": 3, "disagree": 0}, "on_each_pair's_order": {"agree": 2, "disagree": 0, "too_close_to_tell": 1}, "mean_difference": 0.883, "mean_absolute_difference_as_percent_of_the_mean_size": 21.6, "mean_absolute_difference_in_changes_between_members_as_percent_of_their_mean_size": 63.6}}}, {"quantity": "the crystal's ionisation energy through the film's faces, as their mean, in eV", "methods_and_checks": ["Single points, in VASP unless another code is named, on r²SCAN+rVV10 structures that the learned potential PET-MAD searched, at 0 K with static nuclei. One-shot HSE06 is HSE06's energy and levels on r²SCAN+rVV10's orbitals, without self-consistency. The crystals' ionisation energies in HSE06, one-shot or self-consistent, against 9 from photoemission on oxides and GaN: 7% off on average (our mark is 10%), and 3 are too large in size; the changes between them are 71% off (mark 50%), and 24 of 27 go the right way. This missed our marks. A search with twice the effort, from another seed, found a lower form, by over 0.02 J/m², in 3 of 34 films with an ending or moved ions that keep their phase. The largest gain was 0.09 J/m², or 8% of their mean surface energy. The records give the forms so found, but a film with no such start may have missed as much. With hydrogen on the faces, the levels depend on which of several nearly tied arrangements is lowest. In 33 of our first 94 watered films with several forms, those within 0.1 eV of each other differed by over 0.5 eV in the vacuum's step, and by up to 1.9 eV, or 30% of an ionisation energy. One-shot gaps are wider than self-consistent ones by 10% in TiO2, 32% in CeO2, and within 5% of them in our other compounds that had both."], "members": [{"member": "HfO2", "note": "The bare film that its change counts from is only metastable, 0.27 J/m² over one that has left the phase, in r²SCAN+rVV10.", "r²SCAN+rVV10": 6.33, "one-shot HSE06": 7.08, "HSE06": 7.01}, {"member": "ZrO2", "note": "The bare film that its change counts from is only metastable, 0.24 J/m² over one that has left the phase, in r²SCAN+rVV10.", "r²SCAN+rVV10": 6.26, "one-shot HSE06": 7.0, "HSE06": 6.92}, {"member": "Hf0.5Zr0.5O2", "note": "The bare film that its change counts from is only metastable, 0.21 J/m² over one that has left the phase, in r²SCAN+rVV10.", "r²SCAN+rVV10": 6.31, "one-shot HSE06": 7.05, "HSE06": 6.98}], "agreement": {"margin": 0.05, "all methods": {"on_each_member's_sign": {"agree": 3, "disagree": 0}, "on_each_pair's_order": {"agree": 1, "disagree": 0, "too_close_to_tell": 2}}, "one-shot HSE06 against r²SCAN+rVV10": {"on_each_member's_sign": {"agree": 3, "disagree": 0}, "on_each_pair's_order": {"agree": 1, "disagree": 0, "too_close_to_tell": 2}, "mean_difference": 0.743, "mean_absolute_difference_as_percent_of_the_mean_size": 11.8, "mean_absolute_difference_in_changes_between_members_as_percent_of_their_mean_size": null}, "HSE06 against r²SCAN+rVV10": {"on_each_member's_sign": {"agree": 3, "disagree": 0}, "on_each_pair's_order": {"agree": 1, "disagree": 0, "too_close_to_tell": 2}, "mean_difference": 0.67, "mean_absolute_difference_as_percent_of_the_mean_size": 10.6, "mean_absolute_difference_in_changes_between_members_as_percent_of_their_mean_size": null}}}, {"quantity": "the energy of the change from the bare film, against free NH3 at 0 K, in eV for each pair of charges", "methods_and_checks": ["Single points, in VASP unless another code is named, on r²SCAN+rVV10 structures that the learned potential PET-MAD searched, at 0 K with static nuclei. One-shot HSE06 is HSE06's energy and levels on r²SCAN+rVV10's orbitals, without self-consistency. It hasn't been checked against measurements. A search with twice the effort, from another seed, found a lower form, by over 0.02 J/m², in 3 of 34 films with an ending or moved ions that keep their phase. The largest gain was 0.09 J/m², or 8% of their mean surface energy. The records give the forms so found, but a film with no such start may have missed as much."], "members": [{"member": "HfO2", "note": "The bare film that its change counts from is only metastable, 0.27 J/m² over one that has left the phase, in r²SCAN+rVV10.", "r²SCAN+rVV10": -3.03, "r²SCAN": -2.756, "PBEsol": -2.648, "LDA": -2.993, "one-shot HSE06": -2.432, "HSE06": -2.417}, {"member": "ZrO2", "note": "The bare film that its change counts from is only metastable, 0.24 J/m² over one that has left the phase, in r²SCAN+rVV10.", "r²SCAN+rVV10": -2.736, "r²SCAN": -2.503, "PBEsol": -2.307, "LDA": -2.667, "one-shot HSE06": -2.208, "HSE06": -2.202}, {"member": "Hf0.5Zr0.5O2", "note": "The bare film that its change counts from is only metastable, 0.21 J/m² over one that has left the phase, in r²SCAN+rVV10.", "r²SCAN+rVV10": -2.74, "r²SCAN": -2.491, "PBEsol": -2.333, "LDA": -2.622, "one-shot HSE06": -2.158, "HSE06": -2.143}], "agreement": {"margin": 0.03, "all methods": {"on_each_member's_sign": {"agree": 3, "disagree": 0}, "on_each_pair's_order": {"agree": 2, "disagree": 0, "too_close_to_tell": 1}}, "r²SCAN against r²SCAN+rVV10": {"on_each_member's_sign": {"agree": 3, "disagree": 0}, "on_each_pair's_order": {"agree": 2, "disagree": 0, "too_close_to_tell": 1}, "mean_difference": 0.252, "mean_absolute_difference_as_percent_of_the_mean_size": 8.9, "mean_absolute_difference_in_changes_between_members_as_percent_of_their_mean_size": 13.9}, "PBEsol against r²SCAN+rVV10": {"on_each_member's_sign": {"agree": 3, "disagree": 0}, "on_each_pair's_order": {"agree": 2, "disagree": 0, "too_close_to_tell": 1}, "mean_difference": 0.406, "mean_absolute_difference_as_percent_of_the_mean_size": 14.3, "mean_absolute_difference_in_changes_between_members_as_percent_of_their_mean_size": 16.0}, "LDA against r²SCAN+rVV10": {"on_each_member's_sign": {"agree": 3, "disagree": 0}, "on_each_pair's_order": {"agree": 2, "disagree": 0, "too_close_to_tell": 1}, "mean_difference": 0.0747, "mean_absolute_difference_as_percent_of_the_mean_size": 2.6, "mean_absolute_difference_in_changes_between_members_as_percent_of_their_mean_size": 27.6}, "one-shot HSE06 against r²SCAN+rVV10": {"on_each_member's_sign": {"agree": 3, "disagree": 0}, "on_each_pair's_order": {"agree": 2, "disagree": 0, "too_close_to_tell": 1}, "mean_difference": 0.569, "mean_absolute_difference_as_percent_of_the_mean_size": 20.1, "mean_absolute_difference_in_changes_between_members_as_percent_of_their_mean_size": 23.8}, "HSE06 against r²SCAN+rVV10": {"on_each_member's_sign": {"agree": 3, "disagree": 0}, "on_each_pair's_order": {"agree": 2, "disagree": 0, "too_close_to_tell": 1}, "mean_difference": 0.581, "mean_absolute_difference_as_percent_of_the_mean_size": 20.5, "mean_absolute_difference_in_changes_between_members_as_percent_of_their_mean_size": 26.9}}}, {"quantity": "the mean surface stress, in N/m", "methods_and_checks": ["Single points, in VASP unless another code is named, on r²SCAN+rVV10 structures that the learned potential PET-MAD searched, at 0 K with static nuclei. One-shot HSE06 is HSE06's energy and levels on r²SCAN+rVV10's orbitals, without self-consistency. It hasn't been checked against measurements. A search with twice the effort, from another seed, found a lower form, by over 0.02 J/m², in 3 of 34 films with an ending or moved ions that keep their phase. The largest gain was 0.09 J/m², or 8% of their mean surface energy. The records give the forms so found, but a film with no such start may have missed as much."], "members": [{"member": "HfO2", "note": "The bare film that its change counts from is only metastable, 0.27 J/m² over one that has left the phase, in r²SCAN+rVV10.", "r²SCAN+rVV10": 2.64}, {"member": "ZrO2", "note": "The bare film that its change counts from is only metastable, 0.24 J/m² over one that has left the phase, in r²SCAN+rVV10.", "r²SCAN+rVV10": 2.5}, {"member": "Hf0.5Zr0.5O2", "note": "The bare film that its change counts from is only metastable, 0.21 J/m² over one that has left the phase, in r²SCAN+rVV10.", "r²SCAN+rVV10": 2.55}]}, {"quantity": "the vacuum's level beside the polarisation's negative face, over that beside its positive one, in eV", "methods_and_checks": ["Single points, in VASP unless another code is named, on r²SCAN+rVV10 structures that the learned potential PET-MAD searched, at 0 K with static nuclei. One-shot HSE06 is HSE06's energy and levels on r²SCAN+rVV10's orbitals, without self-consistency. It hasn't been checked against measurements. A search with twice the effort, from another seed, found a lower form, by over 0.02 J/m², in 3 of 34 films with an ending or moved ions that keep their phase. The largest gain was 0.09 J/m², or 8% of their mean surface energy. The records give the forms so found, but a film with no such start may have missed as much. With hydrogen on the faces, the levels depend on which of several nearly tied arrangements is lowest. In 33 of our first 94 watered films with several forms, those within 0.1 eV of each other differed by over 0.5 eV in the vacuum's step, and by up to 1.9 eV, or 30% of an ionisation energy."], "members": [{"member": "HfO2", "note": "The bare film that its change counts from is only metastable, 0.27 J/m² over one that has left the phase, in r²SCAN+rVV10.", "r²SCAN+rVV10": -0.35, "r²SCAN": -0.36, "PBEsol": -0.3, "LDA": -0.26}, {"member": "ZrO2", "note": "The bare film that its change counts from is only metastable, 0.24 J/m² over one that has left the phase, in r²SCAN+rVV10.", "r²SCAN+rVV10": -0.17, "r²SCAN": -0.18, "PBEsol": -0.13, "LDA": -0.1}, {"member": "Hf0.5Zr0.5O2", "note": "The bare film that its change counts from is only metastable, 0.21 J/m² over one that has left the phase, in r²SCAN+rVV10.", "r²SCAN+rVV10": -0.42, "r²SCAN": -0.42, "PBEsol": -0.35, "LDA": -0.31}], "agreement": {"margin": 0.05, "all methods": {"on_each_member's_sign": {"agree": 3, "disagree": 0}, "on_each_pair's_order": {"agree": 2, "disagree": 0, "too_close_to_tell": 1}}, "r²SCAN against r²SCAN+rVV10": {"on_each_member's_sign": {"agree": 3, "disagree": 0}, "on_each_pair's_order": {"agree": 3, "disagree": 0}, "mean_difference": -0.00667, "mean_absolute_difference_as_percent_of_the_mean_size": 2.1, "mean_absolute_difference_in_changes_between_members_as_percent_of_their_mean_size": 4.0}, "PBEsol against r²SCAN+rVV10": {"on_each_member's_sign": {"agree": 3, "disagree": 0}, "on_each_pair's_order": {"agree": 2, "disagree": 0, "too_close_to_tell": 1}, "mean_difference": 0.0533, "mean_absolute_difference_as_percent_of_the_mean_size": 17.0, "mean_absolute_difference_in_changes_between_members_as_percent_of_their_mean_size": 12.0}, "LDA against r²SCAN+rVV10": {"on_each_member's_sign": {"agree": 3, "disagree": 0}, "on_each_pair's_order": {"agree": 2, "disagree": 0, "too_close_to_tell": 1}, "mean_difference": 0.09, "mean_absolute_difference_as_percent_of_the_mean_size": 28.7, "mean_absolute_difference_in_changes_between_members_as_percent_of_their_mean_size": 16.0}}}, {"quantity": "the polar shift in the film's middle, as a percentage of the crystal's", "methods_and_checks": ["Single points, in VASP unless another code is named, on r²SCAN+rVV10 structures that the learned potential PET-MAD searched, at 0 K with static nuclei. One-shot HSE06 is HSE06's energy and levels on r²SCAN+rVV10's orbitals, without self-consistency. It hasn't been checked against measurements. A search with twice the effort, from another seed, found a lower form, by over 0.02 J/m², in 3 of 34 films with an ending or moved ions that keep their phase. The largest gain was 0.09 J/m², or 8% of their mean surface energy. The records give the forms so found, but a film with no such start may have missed as much. With hydrogen on the faces, the levels depend on which of several nearly tied arrangements is lowest. In 33 of our first 94 watered films with several forms, those within 0.1 eV of each other differed by over 0.5 eV in the vacuum's step, and by up to 1.9 eV, or 30% of an ionisation energy."], "members": [{"member": "HfO2", "note": "The bare film that its change counts from is only metastable, 0.27 J/m² over one that has left the phase, in r²SCAN+rVV10.", "r²SCAN+rVV10": 110.0}, {"member": "ZrO2", "note": "The bare film that its change counts from is only metastable, 0.24 J/m² over one that has left the phase, in r²SCAN+rVV10.", "r²SCAN+rVV10": 111.0}, {"member": "Hf0.5Zr0.5O2", "note": "The bare film that its change counts from is only metastable, 0.21 J/m² over one that has left the phase, in r²SCAN+rVV10.", "r²SCAN+rVV10": 111.0}]}]}